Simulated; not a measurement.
{"formula": "Sc3TaMn8", "space_group": "P1", "property": "electric field gradients and quadrupole couplings", "method": {"name": "r²SCAN", "program": "dft", "known_error": "In our tests on 74 crystals, none a known magnet or with a U, 83 quadrupole couplings lay typically 10% from the measured ones, but small ones can be far off, and in four salts with nearly degenerate d orbitals Fe's Mössbauer splittings were mostly 1.6 to 3 times too large."}, "notes": ["The gradients are for atoms at rest. Vzz is the tensor's principal value of largest size. A coupling is the size of eQVzz/h, for the isotope's tabulated quadrupole moment Q (Stone, IAEA, INDC(NDS)-0833, 2021). A site's number counts its element's sites in the structure's order.", "Spin–orbit coupling is left out, which can move the gradients at and beside Ta. In our tests it moved some heavy elements' by next to nothing, and Bi's in Bi₂Se₃ by over half.", "The gradients are those of the magnetic state, whose order, uneven filling of the orbitals or slight distortion can give a site a gradient or an asymmetry that the structure's symmetry forbids. Where it makes a site's atoms differ, the largest is given. An NQR line leaves out the hyperfine field of that order, which would split it.", "The remaining notes are on the crystal's structure and ground state.", "r²SCAN can give a metal moments that are too large, or that the real one lacks, and can choose the wrong order.", "r²SCAN's large moments on Mn made several metals' volumes over 5% too large in our tests."], "caution": "Some of these results are doubtful; see the notes after them.", "structure": {"cell": {"a": 5.089, "b": 5.131, "c": 8.854, "alpha": 74.25, "beta": 73.53, "gamma": 60.49}, "sites": [["Sc", "1a", 0, 0, 0], ["Sc", "1a", 0.1519, 0.131, 0.6207], ["Sc", "1a", 0.5292, 0.5049, 0.4909], ["Ta", "1a", 0.6209, 0.6263, 0.1244], ["Mn", "1a", 0.069, 0.5663, 0.8168], ["Mn", "1a", 0.076, 0.0671, 0.3025], ["Mn", "1a", 0.0803, 0.5663, 0.303], ["Mn", "1a", 0.3126, 0.3143, 0.0597], ["Mn", "1a", 0.5744, 0.0634, 0.8152], ["Mn", "1a", 0.5736, 0.5672, 0.8157], ["Mn", "1a", 0.5809, 0.0631, 0.303], ["Mn", "1a", 0.8469, 0.8159, 0.5597]], "relaxed_in": "r²SCAN", "starting_structure": "a calculated one from the Alexandria database"}, "values": {"sites": {"Sc1": {"Vzz_1e21_V_per_m2": 0.78, "asymmetry": 0.43, "Vzz_axis": "towards a neighbouring Sc", "isotope": "45Sc", "quadrupole_coupling_size_MHz": 4.15, "highest_NQR_line_MHz": 0.873}, "Sc2": {"Vzz_1e21_V_per_m2": -0.59, "asymmetry": 0.46, "Vzz_axis": "at 89° to its shortest bond (to Mn)", "isotope": "45Sc", "quadrupole_coupling_size_MHz": 3.13, "highest_NQR_line_MHz": 0.656}, "Sc3": {"Vzz_1e21_V_per_m2": -0.78, "asymmetry": 0.62, "Vzz_axis": "at 71° to its shortest bond (to Mn)", "isotope": "45Sc", "quadrupole_coupling_size_MHz": 4.14, "highest_NQR_line_MHz": 0.851}, "Ta": {"Vzz_1e21_V_per_m2": 5.2, "asymmetry": 0.67, "isotope": "181Ta", "quadrupole_coupling_size_MHz": 398, "highest_NQR_line_MHz": 81.3}, "Mn1": {"Vzz_1e21_V_per_m2": -1.39, "asymmetry": 0.9, "isotope": "55Mn", "quadrupole_coupling_size_MHz": 11.1, "highest_NQR_line_MHz": 2.97}, "Mn2": {"Vzz_1e21_V_per_m2": 1.11, "asymmetry": 0.47, "isotope": "55Mn", "quadrupole_coupling_size_MHz": 8.86, "highest_NQR_line_MHz": 2.56}, "Mn3": {"Vzz_1e21_V_per_m2": 1.61, "asymmetry": 0.25, "isotope": "55Mn", "quadrupole_coupling_size_MHz": 12.8, "highest_NQR_line_MHz": 3.8}, "Mn4": {"Vzz_1e21_V_per_m2": 1.43, "asymmetry": 0.78, "isotope": "55Mn", "quadrupole_coupling_size_MHz": 11.4, "highest_NQR_line_MHz": 3.13}, "Mn5": {"Vzz_1e21_V_per_m2": -2.04, "asymmetry": 0.31, "isotope": "55Mn", "quadrupole_coupling_size_MHz": 16.3, "highest_NQR_line_MHz": 4.8}, "Mn6": {"Vzz_1e21_V_per_m2": 1.8, "asymmetry": 0.27, "isotope": "55Mn", "quadrupole_coupling_size_MHz": 14.4, "highest_NQR_line_MHz": 4.25}, "Mn7": {"Vzz_1e21_V_per_m2": -0.52, "asymmetry": 0.61, "isotope": "55Mn", "quadrupole_coupling_size_MHz": 4.15, "highest_NQR_line_MHz": 1.17}, "Mn8": {"Vzz_1e21_V_per_m2": -1.94, "asymmetry": 0.35, "isotope": "55Mn", "quadrupole_coupling_size_MHz": 15.5, "highest_NQR_line_MHz": 4.54}}}, "ground_state": {"method": "r²SCAN", "program": "dft", "energy_above_hull_meV_per_atom": 55, "magnetic_order": "ferrimagnetic"}, "notes_on_the_results": {"notes": ["At Ta, Mn1, Mn2, Mn3, Mn4, Mn5, Mn6, Mn7 and Mn8, a coarser mesh of k-points may change the gradient by up to a quarter, or by 0.04 × 10²¹ V/m² where it is small.", "Where the asymmetry is near 1, Vzz's sign and axis say little.", "The remaining notes are on the crystal's structure and ground state.", "The crystal's relaxation began in space group R3m with 12 atoms in the primitive cell, and didn't keep that symmetry."]}, "run_times": {"this_property": ["r²SCAN single point with electric field gradients, 2 runs (12 atoms, spin-polarised): 2.9 min (500 k-points) and 4.6 min (1,092 k-points) on 16 vCPUs (AMD EPYC)."]}}